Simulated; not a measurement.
{"formula": "Ba2CuSi2O7", "space_group": "C2/c", "property": "band gap and magnetic moments under pressure", "method": {"name": "r²SCAN, from cells of slightly less and more volume with the shape and atoms relaxed, at 0 K", "program": "dft", "known_error": "In our tests of r²SCAN on nine mostly stiff crystals without moments, the gap's dE/d ln V was on average 1.0 eV from the measured one and its dE/dP 7 meV per GPa, though a soft crystal's error per GPa can be many times that, and those tests say nothing of a magnet's slopes."}, "notes": ["The remaining notes are on the crystal's structure and ground state.", "A real form can lie above another if it is made at high pressure or temperature. DFT can also misrank two forms, as r²SCAN puts rutile above anatase, and hcp Co above bcc.", "r²SCAN can choose the wrong magnetic order, or give one to a crystal that really has none."], "caution": "Some of these results are doubtful; see the notes after them.", "values": {"gap_slope_with_pressure_meV_per_GPa": null, "gap_slope_with_log_volume_eV": null, "least_direct_gap_slope_with_log_volume_eV": null, "log_moment_slope_with_log_volume": -0.01, "hydrostatic_bulk_modulus_GPa": 78.3}, "structure": {"cell": {"a": 8.64, "b": 10.428, "c": 8.48, "beta": 109.4}, "sites": [["Ba", "8f", 0.23, 0.0433, 0.4692], ["Cu", "4e", 0, 0.7419, 0.25], ["Si", "8f", 0.1155, 0.2679, 0.1421], ["O", "4e", 0, 0.3258, 0.25], ["O", "8f", 0.0494, 0.3432, 0.9648], ["O", "8f", 0.1006, 0.1147, 0.1317], ["O", "8f", 0.2026, 0.1807, 0.7486]], "relaxed_in": "r²SCAN", "starting_structure": "a calculated one from the Materials Project"}, "ground_state": {"method": "r²SCAN", "program": "dft", "energy_above_hull_meV_per_atom": 34, "band_gap_eV": 1.44, "magnetic_order": "antiferromagnetic"}, "notes_on_the_results": {"notes": ["With 2% less and more volume (steps of 0.02 in ln V), and the shape and atoms relaxed, in the same magnetic order, the pressure changes by +1.63 and −1.50 GPa, which is a bulk modulus of 78.3 GPa. Each 1% of volume changes a by 0.17%, b by 0.49% and c by 0.34%, and the angles too.", "The r²SCAN gap changes by +5 meV when squeezed and by −29 meV when stretched. Those make no single slope. The squeezed side alone gives a dE/d ln V of −0.26 eV and the stretched side −1.43, and neither counts as a result.", "The least direct gap changes by +2 meV when squeezed and by −25 meV when stretched. Those make no single slope. The squeezed side alone gives a dE/d ln V of −0.11 eV and the stretched side −1.23, and neither counts as a result.", "The integral of the spin density's size, which is 0.09 μB per atom, changes by +0.01% when squeezed and by −0.02% when stretched, so d ln m/d ln V is −0.01.", "Its elastic constants didn't settle whether the structure is mechanically stable, and these results are for it with its symmetry kept.", "The remaining notes are on the crystal's structure and ground state.", "Another structure of this formula, a measured one (COD 9014399) in space group P-42_1m, lies 10 meV per atom below the crystal.", "Without a U, the gap in r²SCAN of a compound with moments on an open d shell can be several times too narrow."]}, "run_times": {"this_property": ["r²SCAN relaxation in a fixed cell, 7 runs (24 atoms, 120 k-points, spin-polarised): from 79 s (4 steps) to 2.4 min (6 steps) on 16 vCPUs (AMD EPYC), summing to 13 min.", "r²SCAN single point with band energies, 3 runs (24 atoms, 120 k-points, bands at 56 k-points, spin-polarised): 63 to 65 s each on 16 vCPUs (AMD EPYC), summing to 3.2 min.", "Together these used 4.2 vCPU-hours."]}}